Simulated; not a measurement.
{"formula": "SrAg2CoF8", "space_group": "P1", "property": "band gap", "method": {"name": "HSE06, without phonons or spin–orbit coupling", "program": "dft", "known_error": "In our tests on 44 magnetic insulators of 3d metals, HSE06 missed the measured gap, mostly an edge of absorption, by 0.7 eV on average, and was usually too wide."}, "notes": ["Whether the gap is direct is judged in the zone of the magnetic cell, which is twice as large as the crystal's primitive cell and folds its bands.", "The remaining notes are on the crystal's structure and ground state.", "r²SCAN+U can choose the wrong magnetic order, or give one to a crystal that really has none.", "With a U, an order of the d orbitals can distort a crystal far more than it really does."], "caution": "The crystal's structure or ground state is in some doubt; see the notes after the results.", "structure": {"cell": {"a": 5.409, "b": 5.443, "c": 6.482, "alpha": 110.43, "beta": 110.88, "gamma": 91.14}, "sites": [["Ag", "1a", 0, 0, 0], ["Ag", "1a", 0.2626, 0.7435, 0.5004], ["Sr", "1a", 0.5298, 0.4799, 0.0011], ["Co", "1a", 0.7592, 0.2446, 0.5005], ["F", "1a", 0.0933, 0.2242, 0.7144], ["F", "1a", 0.1961, 0.6767, 0.1563], ["F", "1a", 0.3221, 0.8098, 0.8432], ["F", "1a", 0.4332, 0.2735, 0.2784], ["F", "1a", 0.5972, 0.0835, 0.6664], ["F", "1a", 0.7229, 0.5708, 0.719], ["F", "1a", 0.7857, 0.9123, 0.2866], ["F", "1a", 0.9239, 0.4122, 0.3414]], "relaxed_in": "r²SCAN+U (U = 2.3 eV on Co)", "starting_structure": "a calculated one from the Alexandria database"}, "values": {"band_gap_eV": 2.14, "gap_type": "indirect, but nearly direct", "least_direct_gap_eV": 2.17, "sizes_of_the_largest_moments_within_atomic_spheres_μB": {"Co": 3.19, "Ag": 0.59, "F": 0.12}}, "ground_state": {"method": "r²SCAN+U", "program": "dft", "energy_above_hull_meV_per_atom": 26, "band_gap_eV": 0.72, "magnetic_order": "antiferromagnetic", "kind_of_order_is_decided_in_this_method": false}, "notes_on_the_results": {"notes": ["The remaining notes are on the crystal's structure and ground state.", "The crystal's structure is within 0.1 Å of space group C2.", "The crystal's relaxation began in space group I-4 with 12 atoms in the primitive cell, and didn't keep that symmetry.", "The magnetic order is undecided, since the states that were compared may fill their orbitals differently.", "Against the structure on which the magnetic orders were first compared, the lowest one's relaxation strains the crystal by up to 5.5% and shifts atoms by up to 1.09 Å."]}, "run_times": {"this_property": ["HSE06 single point with band energies (24 atoms, 24 k-points, bands at 5 k-points, spin-polarised): 2.5 min on 16 vCPUs (AMD EPYC)."]}}